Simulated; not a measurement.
{"series": "Capture at the levels of Ti_Al–Zr_Al in wurtzite AlN", "what_changes": "the charge", "about": "These values are gathered from the members' own records, and the series may have further members that aren't given here. A pair of members is compared in the methods that have both. The methods disagree on it if two put it in opposite orders, each by more than any stated margin, and it's otherwise too close to tell if one is within that margin. Signs are counted likewise. A percentage is null where the mean size is within the margin. Agreement between methods doesn't show that they're right.", "quantities": [{"quantity": "the level above the valence band, in eV", "methods_and_checks": ["DFT, in supercells of 120 to 224 sites, with the screened hybrid HSE06, r²SCAN with 1/ε∞ of exact exchange (DD-r²SCAN), the middle-range hybrid HISS and plain r²SCAN. Each has its own band edges and its own curves, along the line between the two charges' minima. A small v is a vacancy. HSE06's levels passed their lab check, missing 55 measured ones, mostly in Si, Ge and GaN, by 0.13 eV on average (10% of the gap), while HISS's and r²SCAN's failed it. HSE06's differences within a host missed by 0.14 eV, nearly their own mean size, its only three in oxides were about 0.4 eV too shallow, and no gate oxide or silicon nitride was checked."], "members": [{"member": "(+2/+1)", "note": "Its own record has further notes.", "HSE06": 2.82, "DD-r²SCAN": 3.2, "HISS": 2.98, "r²SCAN": 2.43}, {"member": "(+1/0)", "HSE06": 4.08, "DD-r²SCAN": 4.62, "HISS": 4.61, "r²SCAN": 3.41}, {"member": "(0/-1)", "note": "Its own record has further notes.", "HSE06": 4.71, "DD-r²SCAN": 5.28, "HISS": 5.35, "r²SCAN": 4.13}, {"member": "(-1/-2)", "note": "Its own record has further notes. It's outside the gap in r²SCAN.", "HSE06": 5.49, "DD-r²SCAN": 6.15, "HISS": 6.19, "r²SCAN": 4.93}], "agreement": {"margin": 0.03, "all methods": {"on_each_member's_sign": {"agree": 4, "disagree": 0}, "on_each_pair's_order": {"agree": 6, "disagree": 0}}, "DD-r²SCAN against HSE06": {"on_each_member's_sign": {"agree": 4, "disagree": 0}, "on_each_pair's_order": {"agree": 6, "disagree": 0}, "mean_difference": 0.538, "mean_absolute_difference_as_percent_of_the_mean_size": 12.6, "mean_absolute_difference_in_changes_between_members_as_percent_of_their_mean_size": 10.1}, "HISS against HSE06": {"on_each_member's_sign": {"agree": 4, "disagree": 0}, "on_each_pair's_order": {"agree": 6, "disagree": 0}, "mean_difference": 0.508, "mean_absolute_difference_as_percent_of_the_mean_size": 11.9, "mean_absolute_difference_in_changes_between_members_as_percent_of_their_mean_size": 20.0}, "r²SCAN against HSE06": {"on_each_member's_sign": {"agree": 4, "disagree": 0}, "on_each_pair's_order": {"agree": 6, "disagree": 0}, "mean_difference": -0.55, "mean_absolute_difference_as_percent_of_the_mean_size": 12.9, "mean_absolute_difference_in_changes_between_members_as_percent_of_their_mean_size": 10.0}}}, {"quantity": "the mean of the two charges' relaxation energies, in eV", "methods_and_checks": ["DFT, in supercells of 120 to 224 sites, with the screened hybrid HSE06, r²SCAN with 1/ε∞ of exact exchange (DD-r²SCAN), the middle-range hybrid HISS and plain r²SCAN. Each has its own band edges and its own curves, along the line between the two charges' minima. A small v is a vacancy. These missed their lab check: 20 in HSE06, mostly in GaN, were too large by 0.17 eV on average (53% of their mean), as an offset and not a factor, though changes within a host were good to 28%."], "members": [{"member": "(+2/+1)", "note": "Its own record has further notes.", "HSE06": 0.83, "DD-r²SCAN": 0.89, "HISS": 0.95, "r²SCAN": 0.73}, {"member": "(+1/0)", "HSE06": 0.82, "DD-r²SCAN": 0.83, "HISS": 0.84, "r²SCAN": 0.77}, {"member": "(0/-1)", "note": "Its own record has further notes.", "HSE06": 0.6, "DD-r²SCAN": 0.78, "HISS": 0.88, "r²SCAN": 0.57}, {"member": "(-1/-2)", "note": "Its own record has further notes.", "HSE06": 0.55, "DD-r²SCAN": 0.59, "HISS": 0.63, "r²SCAN": 0.53}], "agreement": {"margin": 0.03, "all methods": {"on_each_member's_sign": {"agree": 4, "disagree": 0}, "on_each_pair's_order": {"agree": 4}}, "DD-r²SCAN against HSE06": {"on_each_member's_sign": {"agree": 4, "disagree": 0}, "on_each_pair's_order": {"agree": 5, "disagree": 0}, "mean_difference": 0.0725, "mean_absolute_difference_as_percent_of_the_mean_size": 10.4, "mean_absolute_difference_in_changes_between_members_as_percent_of_their_mean_size": 50.0}, "HISS against HSE06": {"on_each_member's_sign": {"agree": 4, "disagree": 0}, "on_each_pair's_order": {"agree": 4}, "mean_difference": 0.125, "mean_absolute_difference_as_percent_of_the_mean_size": 17.9, "mean_absolute_difference_in_changes_between_members_as_percent_of_their_mean_size": 77.4}, "r²SCAN against HSE06": {"on_each_member's_sign": {"agree": 4, "disagree": 0}, "on_each_pair's_order": {"agree": 5, "disagree": 0}, "mean_difference": -0.05, "mean_absolute_difference_as_percent_of_the_mean_size": 7.1, "mean_absolute_difference_in_changes_between_members_as_percent_of_their_mean_size": 24.5}}}, {"quantity": "the classical barrier to capturing an electron, in eV, where the level is in the gap and the curves give one under 2.5", "methods_and_checks": ["DFT, in supercells of 120 to 224 sites, with the screened hybrid HSE06, r²SCAN with 1/ε∞ of exact exchange (DD-r²SCAN), the middle-range hybrid HISS and plain r²SCAN. Each has its own band edges and its own curves, along the line between the two charges' minima. A small v is a vacancy. These missed their lab check: half of 16 in HSE06 were 0.12 to 2.3 eV where the measured activation energy is under 0.09, so a high one doesn't show that the real capture is slow."], "members": [{"member": "(+2/+1)", "note": "Its own record has further notes. HSE06's, DD-r²SCAN's, HISS's and r²SCAN's rest on an extended curve."}, {"member": "(+1/0)", "note": "DD-r²SCAN's, HISS's and r²SCAN's rest on an extended curve."}, {"member": "(0/-1)", "note": "Its own record has further notes. HSE06's and DD-r²SCAN's rest on an extended curve.", "HSE06": 0.03, "DD-r²SCAN": 0.04, "HISS": 0.02, "r²SCAN": 0.01}, {"member": "(-1/-2)", "note": "Its own record has further notes.", "HSE06": 0.09, "DD-r²SCAN": 0.0, "HISS": 0.01}]}]}